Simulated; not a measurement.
{"formula": "C4H4BrN2O3Rb", "space_group": "P2_1/c", "property": "band gap under pressure", "method": {"name": "r²SCAN+rVV10, from cells of slightly less and more volume with the shape and atoms relaxed, at 0 K", "program": "dft", "known_error": "In our tests of r²SCAN on nine mostly stiff crystals without moments, the gap's dE/d ln V was on average 1.0 eV from the measured one and its dE/dP 7 meV per GPa, though a soft crystal's error per GPa can be many times that."}, "notes": ["The remaining notes are on the crystal's structure and ground state.", "The gap in r²SCAN+rVV10 is typically 20 to 30% too narrow, by our tests."], "caution": "Some of these results are doubtful; see the notes after them.", "values": {"gap_slope_with_pressure_meV_per_GPa": -13.4, "gap_slope_with_log_volume_eV": 0.21, "least_direct_gap_slope_with_log_volume_eV": 0.13, "hydrostatic_bulk_modulus_GPa": 15.3}, "structure": {"cell": {"a": 8.805, "b": 8.785, "c": 13.134, "beta": 130.74}, "sites": [["Rb", "4e", 0.1536, 0.1094, 0.3722], ["C", "4e", 0.2254, 0.6398, 0.6629], ["C", "4e", 0.3313, 0.5108, 0.5541], ["C", "4e", 0.34, 0.7231, 0.1792], ["C", "4e", 0.3979, 0.7174, 0.0946], ["O", "4e", 0.1326, 0.634, 0.7023], ["O", "4e", 0.3535, 0.1094, 0.0171], ["O", "4e", 0.4578, 0.6022, 0.0789], ["N", "4e", 0.2416, 0.5138, 0.6084], ["N", "4e", 0.3923, 0.6466, 0.5407], ["H", "4e", 0.1892, 0.0897, 0.1125], ["H", "4e", 0.2645, 0.6179, 0.1681], ["H", "4e", 0.4826, 0.7282, 0.2837], ["H", "4e", 0.4675, 0.6395, 0.5054], ["Br", "4e", 0.1207, 0.1736, 0.6366]], "relaxed_in": "r²SCAN+rVV10", "starting_structure": "a measured one from the Crystallography Open Database"}, "ground_state": {"method": "r²SCAN+rVV10", "program": "dft", "energy_above_hull_meV_per_atom": 83, "band_gap_eV": 3.54, "magnetic_order": "none"}, "notes_on_the_results": {"notes": ["With 2% less and more volume (steps of 0.02 in ln V), and the shape and atoms relaxed, the pressure changes by +0.32 and −0.29 GPa, which is a bulk modulus of 15.3 GPa. Each 1% of volume changes a by 0.18%, b by 0.14% and c by 0.40%, and the angles too.", "The r²SCAN+rVV10 gap changes by −4 meV when squeezed and by +5 meV when stretched, so dE/d ln V is 0.21 eV and dE/dP is −13.4 meV per GPa.", "The least direct gap changes by −2 meV when squeezed and by +3 meV when stretched, so its dE/d ln V is 0.13 eV and its dE/dP is −8.6 meV per GPa.", "A slope of under 1 eV in the volume is within the method's error, so even its sign is unsure."]}, "run_times": {"this_property": ["r²SCAN+rVV10 relaxation in a fixed cell, 9 runs (60 atoms, 54 k-points): from 21 s (3 steps) to 2.2 min (7 steps) on 16 vCPUs, summing to 10 min.", "r²SCAN+rVV10 single point with band energies, 3 runs (60 atoms, bands at 48 k-points): from 16 s (3×3×3 k-mesh) to 50 s (16 k-points) on 16 vCPUs, summing to 90 s.", "Together these used 3.1 vCPU-hours."]}}